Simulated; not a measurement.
{"formula": "CaSnF6", "space_group": "Fm-3m", "property": "Seebeck coefficient against doping and temperature", "of": {"carriers": "holes"}, "method": {"name": "Boltzmann equation at a constant relaxation time, on HSE06's bands with spin–orbit coupling, as our own script fitted them to its levels and r²SCAN's", "program": "The DFT code and BoltzTraP2 26.3.1"}, "notes": ["BoltzTraP2 interpolated the bands from 30 k-points that symmetry leaves distinct, and misses further points near the edges by about 1 meV.", "Each mass is that of one parabolic band with as many holes and the same conductivity or Seebeck coefficient.", "While one sign of carrier conducts, the coefficient depends on how the relaxation time changes with energy, and not on its length. The second set of values has scattering in proportion to the density of states, which in doped crystals missed measurements by more, nearly always falling short, and sometimes had the wrong sign.", "Doping only moves the Fermi level in the static crystal's bands, which is crude at 10²¹ per cm³. Phonon drag and polarons are left out, and whether the crystal can be so doped or so heated isn't calculated.", "The remaining notes are on the crystal's structure and ground state.", "The gap of a halide in r²SCAN is typically 25 to 35% too narrow, by our tests."], "caution": "Some of these results are doubtful; see the notes after them.", "structure": {"cell": {"a": 8.427}, "sites": [["Ca", "4a", 0, 0, 0], ["Sn", "4b", 0.5, 0.5, 0.5], ["F", "24e", 0.2664, 0, 0]], "relaxed_in": "r²SCAN", "starting_structure": "a calculated one from the Materials Project"}, "values": {"net_doping_per_cm3": [1e+18, 1e+19, 1e+20, 1e+21], "seebeck_coefficient_microvolt_per_K": {"300 K": [830, 632, 433, 234], "600 K": [876, 678, 480, 280], "900 K": [903, 705, 506, 308]}, "seebeck_coefficient_with_scattering_by_density_of_states_microvolt_per_K": {"300 K": [808, 610, 412, 217], "600 K": [868, 670, 471, 273], "900 K": [907, 708, 510, 312]}, "conductivity_over_relaxation_time_1e18_per_ohm_m_s": {"300 K": [0.005, 0.05, 0.5, 4.9], "600 K": [0.004, 0.04, 0.4, 3.9], "900 K": [0.0032, 0.032, 0.32, 3.2]}, "fermi_level_below_the_valence_band_top_eV": {"300 K": [-0.19, -0.13, -0.07, -0.01], "600 K": [-0.43, -0.31, -0.19, -0.07], "900 K": [-0.69, -0.51, -0.33, -0.15]}, "conductivity_mass_in_electron_masses": {"300 K": [5.6, 5.6, 5.6, 5.7], "600 K": [7.1, 7.1, 7.1, 7.3], "900 K": [8.7, 8.7, 8.7, 8.9]}, "seebeck_mass_in_electron_masses": {"300 K": [14, 14, 13, 13], "600 K": [9.7, 9.7, 9.7, 9.4], "900 K": [8.0, 8.0, 7.9, 7.8]}, "highest_power_factor_over_relaxation_time_1e10_W_per_m_K2_s": {"300 K": 27, "600 K": 31, "900 K": 30}, "doping_at_that_power_factor_per_cm3": {"300 K": 1e+21, "600 K": 1e+21, "900 K": 1e+21}, "seebeck_coefficient_at_that_power_factor_microvolt_per_K": {"300 K": 234, "600 K": 280, "900 K": 308}, "gap_of_these_bands_eV": 8.08}, "ground_state": {"method": "r²SCAN", "program": "dft", "energy_above_hull_meV_per_atom": 0, "magnetic_order": "none"}, "notes_on_the_results": {"notes": ["The holes are so heavy that they may hop rather than move in bands, which the calculation assumes.", "The bands are r²SCAN's, corrected by a fit to HSE06's own levels at 37 k-points. Near the edges the fit misses a point that is left out of it by about 2 meV, on average.", "The bands have a gap of 8.08 eV, against a gap of 6.66 eV in r²SCAN with spin–orbit coupling.", "Within 0.3 eV of their top, the valence bands have maxima at Γ (one valley, shared by 2 bands) and at Γ (one valley, 0.03 eV lower).", "The highest power factor is sought among the dopings of 10¹⁷ to 10²¹ per cm³ that give the coefficient the carriers' own sign, and leave the Fermi level within 0.5 eV of the gap. At 300, 600 and 900 K it is still rising at one of those limits."], "on_the_method": {"known_error": "In our only tests with gaps over 1 eV in r²SCAN, on three oxides and TiCoSb, whose gaps reach 2.2 eV, it fell short of all 14 measured coefficients, typically by a third."}}, "run_times": {"this_property": ["r²SCAN+SOC single point with band energies, 2 runs (8 atoms, 4×4×4 k-mesh): 10 s (bands at 8 k-points) and 16 s (bands at 20 k-points) on 4 vCPUs (AMD EPYC).", "r²SCAN+SOC single point with band energies (8 atoms, 4×4×4 k-mesh, bands at 38 k-points): 9 s on 16 vCPUs (AMD EPYC).", "Gaussian-process model of a hybrid's correction to the bands, 3 runs: 1 to 2 s each on 4 vCPUs (Intel Xeon), summing to 5 s.", "HSE06+SOC single point with band energies, 2 runs (8 atoms, 4×4×4 k-mesh, light settings): 74 s (bands at 11 k-points) and 96 s (bands at 18 k-points) on 16 vCPUs (AMD EPYC).", "BoltzTraP2, band interpolation and Boltzmann transport (8 atoms, 14 bands, 30 irreducible k-points): 12 s on 4 vCPUs (Intel Xeon).", "BoltzTraP2, band interpolation and search for valleys (8 atoms, 14 bands, 30 irreducible k-points): 2 s on 4 vCPUs (Intel Xeon).", "Together these used 51 vCPU-minutes."]}}